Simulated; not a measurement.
{"formula": "MnAlTeO6", "space_group": "C2/c", "property": "band gap and magnetic moments under pressure", "method": {"name": "r²SCAN+U (U = 1.7 eV on Mn), from cells of slightly less and more volume with the shape and atoms relaxed, at 0 K", "program": "dft", "known_error": "In our tests of r²SCAN on nine mostly stiff crystals without moments, the gap's dE/d ln V was on average 1.0 eV from the measured one and its dE/dP 7 meV per GPa, though a soft crystal's error per GPa can be many times that, and those tests say nothing of a magnet's slopes."}, "notes": ["The slopes leave out spin–orbit coupling, which can change them.", "The remaining notes are on the crystal's structure and ground state.", "In our tests on oxides, the gap in r²SCAN with a U missed measured ones by 0.5 eV on average, and was about as often too wide as too narrow.", "r²SCAN+U can choose the wrong magnetic order, or give one to a crystal that really has none.", "With a U, an order of the d orbitals can distort a crystal far more than it really does."], "caution": "Some of these results are doubtful; see the notes after them.", "structure": {"cell": {"a": 4.894, "b": 8.628, "c": 8.784, "beta": 91}, "sites": [["Mn", "4a", 0, 0, 0], ["Al", "4e", 0, 0.3187, 0.25], ["Te", "4e", 0, 0.6523, 0.25], ["O", "8f", 0.1567, 0.4852, 0.3679], ["O", "8f", 0.1704, 0.1581, 0.3714], ["O", "8f", 0.1854, 0.1921, 0.8629]], "relaxed_in": "r²SCAN+U (U = 1.7 eV on Mn)", "starting_structure": "a calculated one from the Alexandria database"}, "values": {"gap_slope_with_pressure_meV_per_GPa": null, "gap_slope_with_log_volume_eV": null, "least_direct_gap_slope_with_log_volume_eV": null, "log_moment_slope_with_log_volume": 0.34, "hydrostatic_bulk_modulus_GPa": 160}, "ground_state": {"method": "r²SCAN+U", "program": "dft", "energy_above_hull_meV_per_atom": 81, "band_gap_eV": 0.89, "band_gap_with_spin_orbit_eV": 0.89, "magnetic_order": "ferromagnetic"}, "notes_on_the_results": {"notes": ["With 2% less and more volume (steps of 0.02 in ln V), and the shape and atoms relaxed, in the same magnetic order, the pressure changes by +3.39 and −2.99 GPa, which is a bulk modulus of 160 GPa. Each 1% of volume changes a by 0.19%, b by 0.31% and c by 0.51%, and the angles too.", "The r²SCAN+U gap changes by +12 meV when squeezed and by −36 meV when stretched. Those make no single slope. The squeezed side alone gives a dE/d ln V of −0.58 eV and the stretched side −1.81, and neither counts as a result.", "The least direct gap changes by −12 meV when squeezed and by −35 meV when stretched. Those make no single slope. The squeezed side alone gives a dE/d ln V of 0.59 eV and the stretched side −1.77, and neither counts as a result.", "The integral of the spin density's size, which is 0.48 μB per atom, changes by −0.65% when squeezed and by +0.70% when stretched, so d ln m/d ln V is 0.34. The net moment doesn't change.", "The remaining notes are on the crystal's structure and ground state.", "The crystal's relaxation began in space group P-31c with 18 atoms in the primitive cell, and didn't keep that symmetry."]}, "run_times": {"this_property": ["r²SCAN+U relaxation in a fixed cell, 7 runs (36 atoms, 108 k-points, spin-polarised): from 47 s (1 step) to 1.9 min (6 steps) on 16 vCPUs (AMD EPYC), summing to 11 min.", "r²SCAN+U single point, 3 runs (18 atoms, spin-polarised): from 17 s to 18 s (both of those: 256 k-points) on 16 vCPUs (AMD EPYC), summing to 52 s.", "r²SCAN+U single point with band energies, 3 runs (18 atoms, spin-polarised): from 17 s (256 k-points, bands at 45 k-points) to 21 s (256 k-points, bands at 46 k-points) on 16 vCPUs (AMD EPYC), summing to 58 s.", "Together these used 3.3 vCPU-hours."]}}